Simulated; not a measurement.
{"formula": "Ti3O3N2", "space_group": "Cm", "property": "point defect", "of": {"defect": "O on N's site", "site": ["N", "2a", 0.8192, 0, 0.0599]}, "method": {"name": "r²SCAN supercell at one k-point, searched from several starting structures in PBEsol, relaxed in VASP, given its energies by single points in our DFT code, corrected for its size, and set against HSE06's band edges", "program": "VASP 6.6.1 for the supercells' structures, with our DFT code for their energies, our DFT code for the band edges and the permittivity, and pydefect 0.10.1 for the correction", "known_error": "This sort of defect wasn't checked systematically, but donors' levels deeper than 0.1 eV were 0.4 eV from measured ones on average, and anion vacancies' 0.6 eV; formation energies were 0.5 eV off for Schottky and Frenkel pairs, nearly all in halides, and a like calculation of neutral oxygen vacancies was 0.8 eV off. All those tests but the oxygen vacancies' had VASP's energies for the supercells, and not our DFT code's. The cells weren't relaxed again in our DFT code, which would usually change the energies only slightly."}, "notes": ["Only the nearest neighbours are listed, so longer bonds may be left out. In such a compound of Ti, HSE06's gap may be too wide as well as too narrow, and the levels' depths err with it. The edges' error also passes into the formation energies of charged states, and of those with a shallow or localised carrier.", "The remaining notes are on the crystal's structure and ground state.", "The gap in r²SCAN is typically 20 to 30% too narrow, by our tests."], "caution": "Some of these results are doubtful; see the notes after them.", "values": {"host_band_gap_eV": 2.98, "stable_charges": [1, 0], "further_charges_may_be_stable": true, "transition_levels": [{"charges": "+1/0", "above_valence_band_eV": null, "below_conduction_band_eV": null}], "formation_energy_with_fermi_level_at_valence_band_top_eV": {"+1": -2.55, "0": null}, "formation_energy_with_fermi_level_in_mid_gap_eV": -1.06, "growth_for_these_energies": {"chemical_potentials_from_elements_at_0_K_eV": {"O": -3.0, "N": 0.0}, "in_equilibrium_with": ["the phases into which the crystal would decompose, in its place", "solid Ti₈N₉ from our own calculations", "solid TiO₂ from the Materials Project"]}, "unpaired_electrons": {"+1": 0, "0": 1}}, "structure": {"cell": {"a": 9.812, "b": 3.777, "c": 9.899, "beta": 90.57}, "sites": [["Ti", "2a", 0, 0, 0], ["Ti", "2a", 0.0079, 0, 0.3932], ["Ti", "2a", 0.0652, 0, 0.6951], ["Ti", "2a", 0.675, 0, 0.1936], ["Ti", "2a", 0.7204, 0, 0.4966], ["Ti", "2a", 0.73, 0, 0.8882], ["O", "2a", 0.1121, 0, 0.1842], ["O", "2a", 0.5503, 0, 0.0184], ["O", "2a", 0.6155, 0, 0.6898], ["O", "2a", 0.8186, 0, 0.3256], ["O", "2a", 0.909, 0, 0.8215], ["O", "2a", 0.9099, 0, 0.559], ["N", "2a", 0.1694, 0, 0.8663], ["N", "2a", 0.1708, 0, 0.5209], ["N", "2a", 0.5591, 0, 0.3649], ["N", "2a", 0.8192, 0, 0.0599]], "relaxed_in": "r²SCAN", "starting_structure": "a calculated one from the Alexandria database"}, "ground_state": {"method": "r²SCAN", "program": "our DFT code", "energy_above_hull_meV_per_atom": 36, "magnetic_order": "none"}, "notes_on_the_results": {"notes": ["Charges from +1 to −1 were calculated, in a supercell of 80 atoms whose images lie 9.8 Å apart. There, at one mean-value k-point, away from Γ, VASP relaxed twelve defect structures with PBEsol, and then, with r²SCAN, the best at each charge that the defect held. A relaxation stops, often at its first step in the second functional, once it is predicted to gain under 4 meV more in the first or 8 meV in the second, and that gain is counted. One that runs out of steps may have up to 50 meV left. The size correction (after Kumagai and Oba) uses a static permittivity of 26 to 57 by axis. Of three sites it is on the one that is lowest at a charge of +1, by 0.21 and 0.26 eV in PBEsol. Its other charges were started only there, and on another site its levels may differ. Of the four sites that N has, only three were calculated.", "Aligned by the mean electrostatic potential, HSE06's valence-band top lies 0.41 eV below r²SCAN's, and its conduction-band bottom 0.51 eV above r²SCAN's, whose gap is 2.06 eV with the supercell's settings. Unless it is said below, a deep level stays put while those edges move, so its depth changes by that edge's shift.", "The formation energies and levels are from single points in our DFT code with r²SCAN, at the same k-point, on the structures that VASP relaxed: the perfect cell's and the defect's at a charge of +1, and also as the trapped electron distorts it. The elements' energies are our DFT code's too, as the chemical potentials are. The structures, the spins and the orbitals that decide which states count are VASP's. So are r²SCAN's own gap and band edges above.", "It isn't known whether the defect can turn negative.", "At a charge of +1, it has 3 Ti at 1.93 to 2.03 Å, where N had 3 Ti at 1.88 to 1.95 Å. At a charge of 0 the defect has the localised electron. 43% of its orbital is on one Ti, with 14% in all on two more Ti nearby. The first Ti's 5 bonds to O, of 1.94 to 2.10 Å, lengthen by 0.02 Å, and its bond to N, of 1.99 Å, lengthens by 0.07 Å.", "By these energies the crystal can't form from N₂ and O₂ at 1000 K and 1 bar (−1.03 eV for N and −1.10 eV for O), so, of the growths that its competing phases allow, the one that needs the least of those gases is taken, whether or not it is the best. These energies put the crystal 36 meV per atom above its competing phases of other formulas, so it is taken as level with them, which narrows the chemical potentials' range or fixes them.", "At a charge of −1 the extra electrons spread widely from each of the search's usual starting structures that settled in PBEsol, whose conduction band lies too low. So four distorted starting structures were relaxed again at a k-point where that band lies 0.06 eV higher. None gave a settled structure with those electrons localised in the gap. A DX centre isn't ruled out.", "These further numbers aren't settled. The distortion that traps the electron costs 0.32 eV, so that its light would peak at 2.52 eV.", "At a charge of 0 the electron is loosely trapped. In our tests such ones came out up to 1.1 eV deeper than in HSE06, so that charge's energy and levels aren't settled.", "These numbers aren't settled, and are only for information. With the Fermi level at the valence-band top, the formation energy came out at 0.29 eV at a charge of 0. A localised carrier's energy is from an orbital of the distorted cell without it, and moves with its band edge from r²SCAN to HSE06. Counted from the valence-band top, the runs put the level (+1/0) at 2.83 eV.", "With the Fermi level less than 2.55 eV above the valence-band top its energy is below zero, so it would form until it had pushed the Fermi level back.", "The remaining notes are on the crystal's structure and ground state.", "Another structure of this formula, one from the Materials Project in space group Cm too but with its atoms arranged differently, lies 26 meV per atom below the crystal."]}, "run_times": {"this_property": ["Our DFT code, r²SCAN single point (16 atoms, 48 k-points): 12 s on 4 vCPUs (AMD EPYC).", "Our DFT code, HSE06 single point with band energies (16 atoms, 60 k-points, bands at 4 k-points): 2.1 min on 16 vCPUs (AMD EPYC).", "Our DFT code, r²SCAN single point with band energies (16 atoms, 108 k-points, bands at 4 k-points): 21 s on 4 vCPUs (AMD EPYC).", "Our DFT code, r²SCAN DFPT Γ-point phonons, permittivity and Born charges with their ground state (16 atoms, 80 k-points, further k-points of its own for the field's response): 61 s on 16 vCPUs (AMD EPYC).", "pydefect, finite-size charge corrections, 18 runs: 2 to 4 s each on 4 vCPUs, summing to 45 s.", "Our DFT code, r²SCAN single point, 3 runs (80 atoms, 1 k-point): from 18 s (charged cell) to 28 s on 4 vCPUs (Intel Xeon), summing to 64 s.", "Our DFT code, r²SCAN single point with band energies (16 atoms, 108 k-points, bands at 15 k-points): 35 s on 4 vCPUs (Intel Xeon).", "Its runs, timed or not, include those on the perfect crystal, and any on an element, but not those behind its hull of competing phases."]}}